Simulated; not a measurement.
{"formula": "Ta3SBr7", "space_group": "Cm", "property": "effective masses", "method": {"name": "r²SCAN+rVV10 without spin–orbit coupling or phonons, as the bare bands' conductivity masses, averaged over each edge's carriers at 300 K", "program": "The DFT code and BoltzTraP2 26.3.1", "known_error": "We have no test on bands as narrow as its holes', whose masses depend strongly on the functional, and whose real carriers often hop as small polarons, while in our tests the electrons' masses of 12 semiconductors were 8% off HSE06's."}, "notes": ["The layers lie in the ab plane.", "A carrier's mass is the harmonic mean over directions.", "The distance to the next band is the least at one k-point, among the states within 0.1 eV of the edge.", "Coordinates of k are in the reciprocal axes of the conventional cell."], "caution": "The crystal's structure or ground state is in some doubt; see the notes after the results.", "structure": {"cell": {"a": 12.271, "b": 7.081, "c": 8.775, "beta": 133.88}, "sites": [["Ta", "2a", 0, 0, 0], ["Ta", "4b", 0.2015, 0.2007, 0.0014], ["S", "2a", -0.0016, 0, 0.7253], ["Br", "2a", 0.4367, 0, 0.2709], ["Br", "2a", 0.5209, 0, 0.7766], ["Br", "2a", 0.91, 0, 0.2203], ["Br", "4b", 0.1819, 0.2534, 0.2686], ["Br", "4b", 0.2736, 0.2463, 0.7758]], "relaxed_in": "r²SCAN+rVV10", "starting_structure": "a calculated one from the Materials Project"}, "values": {"electron_mass_mₑ": 3.0, "electron_masses_by_direction_mₑ": {"at 3° from the normal to the ab plane": 1.6, "along b": 3.5, "at 3° from a": 10}, "electron_mass_within_layers_mₑ": 5.3, "electron_density_of_states_mass_mₑ": 3.5, "effective_density_of_conduction_states_at_300_K_per_cm3": 1.6e+20, "conduction_bottom_at": "zone-boundary point k = (1, 0, −0.5)", "distance_to_the_next_conduction_band_eV": 1.01, "hole_mass_mₑ": 7.4, "hole_masses_by_direction_mₑ": {"at 19° from c": 5.9, "along b": 7.4, "at 19° from the normal to the bc plane": 9.8}, "hole_mass_within_layers_mₑ": 6.9, "hole_density_of_states_mass_mₑ": 13, "effective_density_of_valence_states_at_300_K_per_cm3": 1.1e+21, "valence_top_at": "near k = (0.46, 0.59, −0.35)", "distance_to_the_next_valence_band_eV": 0.01}, "ground_state": {"method": "r²SCAN+rVV10", "program": "dft", "energy_above_hull_meV_per_atom": 0, "magnetic_order": "none"}, "notes_on_the_results": {"notes": ["The remaining notes are on the crystal's structure and ground state.", "At its size, the gap in r²SCAN+rVV10 is typically 20 to 40% too narrow, by our tests, and can be under half the real one."]}, "run_times": {"this_property": ["r²SCAN+rVV10 single point with band energies, 5 runs (11 atoms, 32 k-points): from 12 s (bands at 60 k-points) to 23 s (bands at 320 k-points) on 16 vCPUs (AMD EPYC), summing to 88 s.", "r²SCAN+rVV10 single point with band energies (11 atoms, 32 k-points, bands at 1 k-point): 11 s on 4 vCPUs (AMD EPYC).", "BoltzTraP2, band interpolation and Boltzmann transport (11 atoms, 3 bands, 540 irreducible k-points): 7 s on 4 vCPUs (AMD EPYC).", "Together these used 25 vCPU-minutes."]}}